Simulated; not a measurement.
{"material": "amorphous SiO₂/largely crystalline HfO₂ with an oxide layer of 50% Li and 50% Ti", "family": "dipole layers between amorphous silica and largely crystalline hafnia", "design": {"dopant": "Li", "codopant": "Ti", "share": 50}, "added_cations_1e14_per_cm2": {"Li": 3.63, "Ti": 3.63}, "method": "Learned potentials made this structure. NEP89 quenched the two films, and PET-MAD relaxed them, and then, with every mass set to 25 u, melted the middle of the stack at 5000 K, held it at 3200 K for 4.5 ps, cooled it to 1400 K in 9 ps and then to 100 K, and relaxed it. r²SCAN at 500 eV (PAW, Γ point, dipole correction) then relaxed it for up to 12 steps, towards 0.12 eV/Å. Atoms tagged 0 stayed where the potentials put them, and those tagged 2 moved as one body. The undoped stacks' and crystalline oxides' values were calculated beforehand in the DFT code, with the same PAW files. A threshold shift is the vacuum step of a blank, which is the same stack with a layer of HfO₂, less this stack's.", "check_against_measurements": "This method missed its check: for six elements, differences between mean shifts were 0.32 V off, where 0.25 was allowed and predicting no change gives 0.44. That supports a large change's direction, and not its size. The other quantities are unchecked. No measured shift was compared for Li. Measured with Ti alone, in other stacks: about +0.25 V for 1 nm of its oxide (Maeng et al., Applied Physics Letters 96, 082905, 2010).", "limits": "There is no silicon channel, gate metal or fixed charge, and the layer was put at the interface by hand. The potentials have no explicit long-range electrostatics. PET-MAD's energies favour large dipoles more than r²SCAN's do, so it probably exaggerates differences between layers. The slab's free faces can set its gap. The melt's height is fixed by an assumed volume for each oxide, which the added thickness mostly repeats.", "note": "This is one small glass. Its step scatters from glass to glass by 0.6 to 1.2 V, depending on the layer, so only the mean of many is a prediction. A state's shares are as the DFT code divides it among the atoms, and another division would give other shares.", "zero_of_the_shifts": "The blank only adds HfO₂ to HfO₂, which should shift nothing, yet its vacuum step lies 0.26 ± 0.05 V from that of the stack with no layer, for an unknown cause. So the zero of these shifts is unsure by about that much, and those from the blank were mostly more negative than the measured ones.", "threshold_shift_of_all_cells_V": {"mean": -0.652, "standard_error": 0.075, "cells": 128, "mean_from_the_stack_with_no_layer": -0.387}, "r2SCAN": {"vacuum_step_hafnia_less_silica_eV": -1.928, "slab_gap_eV": 1.707, "highest_filled_state_shares": {"Si": 0.04, "O": 0.93, "Hf": 0.0, "Ti": 0.0, "Li": 0.03}, "lowest_empty_state_shares": {"Si": 0.01, "O": 0.2, "Hf": 0.03, "Ti": 0.76, "Li": 0.0}, "threshold_shift_V": -0.164, "largest_force_left_eV_per_angstrom": 0.108, "dopants": {"Li": {"effective_coordination_number": 3.26, "oxygen_bond_angstrom": 1.948, "share_of_its_oxygens_on_Si": 0.15, "share_of_its_oxygens_on_Hf": 0.77}, "Ti": {"effective_coordination_number": 4.06, "oxygen_bond_angstrom": 1.851, "share_of_its_oxygens_on_Si": 0.39, "share_of_its_oxygens_on_Hf": 0.67}}, "Si_O_Si_bridges": 41, "oxygens_on_one_Si": 14, "O_O_bonds": 0}, "structure_from_the_learned_potentials": {"cell_angstrom": [10.5, 10.5, 28.0], "elements": "Si O Si Si Si O O O O Si O O Si O O O O O Si O O Si O O Si Si O Si O Si O O O O Si O O Si O Si O O O Si Si O Si Si Si O Si O O O Si O O O O O O O O Si O O O O O Si O O O Hf Hf Hf Hf Hf Hf O Hf O Hf O O O O O Hf Hf O O O O Hf O O O Hf O O O O O Hf O O O O Hf Hf Hf Hf O O O O O O O O Hf O Hf O O O Hf O O O O Hf O O O O Hf O Hf O O Hf O Ti Li O Li Ti Li O Ti O O O O O O O Li O Ti", "tags": "111101100011101111100011001001100010010001111001001111000110010000110111121221211111212122211222211112121211212212112211112112211122112222221222111111111111111111", "positions_angstrom": [[8.771, 7.012, 13.194], [7.437, 0.102, 11.598], [4.85, 8.657, 10.717], [2.433, 7.456, 9.452], [8.864, 7.868, 6.319], [10.435, 2.294, 12.21], [7.9, 1.991, 15.462], [5.533, 2.681, 6.656], [7.373, 4.471, 6.016], [2.384, 2.802, 8.872], [4.895, 10.254, 10.548], [9.194, 4.197, 10.339], [2.043, 8.181, 13.966], [10.433, 10.126, 8.547], [6.034, 1.881, 10.076], [8.661, 1.326, 9.7], [8.459, 8.516, 10.192], [3.402, 1.776, 9.646], [7.502, 7.586, 9.268], [9.747, 3.645, 5.368], [7.304, 3.575, 8.46], [9.928, 2.061, 5.748], [3.227, 8.472, 10.456], [10.052, 6.879, 12.178], [4.35, 5.27, 8.776], [6.373, 3.944, 7.167], [8.1, 8.455, 12.798], [0.784, 9.171, 7.535], [3.167, 4.187, 8.657], [1.005, 6.277, 11.884], [1.483, 6.553, 10.398], [6.188, 0.344, 5.638], [8.029, 0.079, 7.483], [1.421, 7.861, 8.221], [1.161, 3.123, 11.496], [2.064, 2.247, 7.409], [4.922, 0.519, 7.99], [2.671, 2.381, 13.76], [10.311, 8.581, 6.398], [8.949, 4.845, 6.149], [3.718, 6.763, 8.856], [0.776, 4.656, 11.96], [7.903, 5.697, 12.85], [8.447, 4.651, 9.003], [4.78, 0.972, 9.533], [1.906, 10.106, 6.852], [2.13, 1.106, 6.275], [7.462, 1.51, 10.787], [5.07, 1.144, 6.49], [5.334, 5.141, 7.508], [4.991, 8.739, 13.816], [5.249, 8.283, 12.262], [2.198, 3.683, 14.638], [7.697, 6.011, 9.481], [7.746, 10.481, 5.877], [3.649, 1.097, 5.692], [9.071, 6.394, 5.644], [5.08, 4.97, 10.145], [2.586, 2.774, 12.17], [9.815, 1.931, 7.377], [0.899, 1.515, 5.277], [4.12, 1.852, 14.171], [9.45, 4.824, 7.706], [9.256, 0.728, 8.316], [8.181, 7.773, 7.804], [7.981, 8.925, 5.438], [1.646, 7.829, 15.506], [5.327, 7.683, 15.022], [8.751, 1.072, 5.16], [8.529, 9.392, 11.527], [5.978, 8.036, 9.688], [1.15, 2.939, 9.901], [1.748, 8.864, 18.947], [6.974, 8.97, 22.411], [7.014, 9.924, 18.598], [8.724, 6.386, 21.312], [5.221, 1.134, 21.309], [3.693, 4.845, 18.747], [5.222, 6.383, 21.313], [5.246, 3.688, 18.967], [6.824, 4.971, 18.7], [5.726, 10.147, 14.201], [8.95, 4.066, 12.301], [2.202, 3.649, 18.172], [1.721, 10.264, 22.78], [10.262, 2.982, 18.482], [10.477, 4.977, 20.833], [1.738, 6.11, 19.157], [10.473, 8.972, 22.412], [1.722, 6.384, 21.316], [10.469, 10.226, 20.828], [1.743, 0.908, 19.184], [8.626, 8.807, 19.155], [3.47, 10.221, 20.825], [10.473, 3.72, 22.414], [6.974, 2.247, 21.022], [1.72, 2.57, 22.837], [3.583, 6.076, 17.111], [10.117, 8.852, 15.522], [3.389, 9.017, 13.867], [8.777, 5.824, 19.002], [8.724, 7.821, 22.839], [0.547, 5.483, 16.78], [5.222, 10.262, 22.782], [7.444, 0.125, 15.098], [10.474, 7.502, 21.021], [0.058, 0.382, 17.127], [3.734, 8.574, 17.45], [8.72, 10.263, 22.786], [3.394, 10.129, 18.689], [8.724, 1.134, 21.311], [3.473, 8.97, 22.41], [10.342, 9.692, 18.778], [1.722, 7.824, 22.84], [3.192, 0.884, 16.983], [9.269, 7.276, 14.719], [6.974, 10.22, 20.826], [3.472, 7.496, 21.024], [5.212, 6.248, 19.234], [8.339, 9.444, 16.402], [2.013, 6.846, 13.03], [8.932, 2.035, 17.229], [10.472, 2.254, 21.019], [1.494, 1.962, 17.48], [7.61, 3.387, 17.747], [6.974, 7.497, 21.022], [8.72, 5.012, 22.783], [2.006, 7.401, 17.491], [10.46, 8.106, 17.381], [6.226, 0.452, 16.781], [5.223, 2.57, 22.836], [3.469, 4.969, 20.83], [0.085, 4.903, 18.672], [6.332, 8.251, 17.815], [6.97, 4.971, 20.828], [3.472, 2.247, 21.022], [5.22, 5.012, 22.786], [3.471, 3.719, 22.413], [8.724, 2.571, 22.839], [1.72, 1.136, 21.308], [9.805, 4.405, 14.146], [5.223, 7.821, 22.836], [6.973, 3.718, 22.411], [1.722, 5.013, 22.792], [5.236, 7.187, 16.83], [6.686, 3.805, 16.013], [0.128, 2.713, 16.078], [5.698, 3.641, 11.035], [0.139, 0.462, 13.11], [8.472, 7.506, 17.816], [7.559, 2.696, 11.904], [4.69, 1.329, 15.862], [9.993, 10.075, 11.634], [5.075, 2.856, 16.416], [9.382, 0.078, 14.325], [6.39, 5.734, 16.87], [8.573, 0.856, 18.898], [5.228, 0.499, 19.169], [0.785, 9.165, 13.706], [5.855, 2.216, 18.11], [1.613, 1.16, 13.966], [0.591, 4.292, 15.311]]}, "structure_after_r2SCAN": {"cell_angstrom": [10.5, 10.5, 28.0], "elements": "Si O Si Si Si O O O O Si O O Si O O O O O Si O O Si O O Si Si O Si O Si O O O O Si O O Si O Si O O O Si Si O Si Si Si O Si O O O Si O O O O O O O O Si O O O O O Si O O O Hf Hf Hf Hf Hf Hf O Hf O Hf O O O O O Hf Hf O O O O Hf O O O Hf O O O O O Hf O O O O Hf Hf Hf Hf O O O O O O O O Hf O Hf O O O Hf O O O O Hf O O O O Hf O Hf O O Hf O Ti Li O Li Ti Li O Ti O O O O O O O Li O Ti", "tags": "111101100011101111100011001001100010010001111001001111000110010000110111121221211111212122211222211112121211212212112211112112211122112222221222111111111111111111", "positions_angstrom": [[8.754, 6.916, 13.223], [7.496, 0.072, 11.666], [4.818, 8.587, 10.644], [2.402, 7.41, 9.446], [8.864, 7.868, 6.319], [10.473, 2.121, 12.197], [7.881, 1.633, 15.282], [5.533, 2.681, 6.656], [7.373, 4.471, 6.016], [2.384, 2.802, 8.872], [4.869, 10.195, 10.535], [9.206, 4.192, 10.33], [2.108, 7.925, 13.905], [10.433, 10.126, 8.547], [6.046, 1.816, 10.102], [8.667, 1.289, 9.718], [8.392, 8.466, 10.193], [3.413, 1.77, 9.634], [7.462, 7.556, 9.232], [9.747, 3.645, 5.368], [7.304, 3.575, 8.46], [9.928, 2.061, 5.748], [3.174, 8.43, 10.464], [10.051, 6.704, 12.226], [4.35, 5.27, 8.776], [6.373, 3.944, 7.167], [8.1, 8.372, 12.8], [0.784, 9.171, 7.535], [3.167, 4.187, 8.657], [0.999, 6.122, 11.837], [1.437, 6.469, 10.35], [6.188, 0.344, 5.638], [8.029, 0.079, 7.483], [1.421, 7.861, 8.221], [1.169, 2.97, 11.478], [2.064, 2.247, 7.409], [4.922, 0.519, 7.99], [2.796, 2.111, 13.632], [10.311, 8.581, 6.398], [8.949, 4.845, 6.149], [3.718, 6.763, 8.856], [0.783, 4.504, 11.939], [7.886, 5.598, 12.895], [8.449, 4.644, 8.998], [4.778, 0.94, 9.54], [1.906, 10.106, 6.852], [2.13, 1.106, 6.275], [7.477, 1.463, 10.81], [5.07, 1.144, 6.49], [5.334, 5.141, 7.508], [5.045, 8.418, 13.72], [5.27, 8.09, 12.138], [2.297, 3.336, 14.603], [7.677, 5.99, 9.47], [7.746, 10.481, 5.877], [3.649, 1.097, 5.692], [9.071, 6.394, 5.644], [5.073, 4.975, 10.145], [2.62, 2.63, 12.092], [9.815, 1.931, 7.377], [0.899, 1.515, 5.277], [4.25, 1.563, 13.963], [9.45, 4.824, 7.706], [9.256, 0.728, 8.316], [8.181, 7.773, 7.804], [7.981, 8.925, 5.438], [1.721, 7.513, 15.428], [5.433, 7.282, 14.832], [8.751, 1.072, 5.16], [8.532, 9.314, 11.524], [5.932, 8.024, 9.568], [1.13, 2.87, 9.876], [1.881, 8.354, 18.794], [7.124, 8.387, 22.257], [7.19, 9.401, 18.382], [8.874, 5.803, 21.158], [5.372, 0.551, 21.155], [3.83, 4.328, 18.574], [5.372, 5.801, 21.159], [5.359, 3.146, 18.823], [6.954, 4.399, 18.529], [5.741, 9.832, 14.133], [8.971, 4.021, 12.289], [2.282, 3.149, 18.062], [1.871, 9.682, 22.626], [10.367, 2.39, 18.305], [10.627, 4.394, 20.679], [1.884, 5.577, 19.019], [10.624, 8.39, 22.258], [1.872, 5.801, 21.162], [10.62, 9.644, 20.674], [1.901, 0.409, 19.026], [8.742, 8.246, 19.016], [3.621, 9.639, 20.671], [10.623, 3.138, 22.26], [7.124, 1.664, 20.868], [1.871, 1.988, 22.683], [3.693, 5.574, 16.95], [10.313, 8.669, 15.52], [3.464, 8.737, 13.858], [8.926, 5.228, 18.848], [8.874, 7.239, 22.685], [0.656, 5.015, 16.698], [5.372, 9.68, 22.628], [7.519, -0.218, 14.927], [10.624, 6.92, 20.867], [0.345, -0.193, 16.938], [3.895, 8.032, 17.334], [8.871, 9.68, 22.632], [3.538, 9.612, 18.515], [8.874, 0.552, 21.157], [3.623, 8.388, 22.256], [10.447, 9.166, 18.658], [1.873, 7.241, 22.686], [3.301, 0.363, 16.802], [9.19, 7.217, 14.749], [7.125, 9.638, 20.672], [3.622, 6.914, 20.87], [5.364, 5.707, 19.071], [8.521, 9.501, 16.492], [2.077, 6.629, 12.935], [9.025, 1.439, 17.056], [10.622, 1.672, 20.865], [1.626, 1.452, 17.323], [7.715, 2.765, 17.644], [7.124, 6.914, 20.868], [8.87, 4.43, 22.629], [2.111, 6.891, 17.365], [10.536, 7.632, 17.259], [6.263, 0.024, 16.605], [5.373, 1.988, 22.682], [3.619, 4.387, 20.676], [0.253, 4.299, 18.556], [6.561, 7.736, 17.512], [7.12, 4.388, 20.674], [3.622, 1.665, 20.868], [5.371, 4.429, 22.632], [3.622, 3.136, 22.259], [8.874, 1.989, 22.685], [1.87, 0.553, 21.154], [9.835, 4.169, 14.14], [5.373, 7.239, 22.682], [7.123, 3.136, 22.257], [1.873, 4.431, 22.638], [5.379, 6.678, 16.633], [6.764, 3.248, 15.827], [0.188, 2.214, 15.912], [5.741, 3.639, 10.992], [0.216, 0.267, 13.048], [8.727, 6.881, 17.718], [7.578, 2.672, 11.895], [4.756, 0.873, 15.652], [10.039, 9.891, 11.592], [5.095, 2.386, 16.292], [9.509, -0.146, 14.295], [6.474, 5.167, 16.707], [8.8, 0.302, 18.817], [5.378, -0.076, 19.009], [0.864, 8.928, 13.67], [5.92, 1.66, 17.919], [1.761, 0.87, 13.822], [0.647, 3.849, 15.243]]}, "run_times": ["melt and quench of 2 cells with the learned potential PET-MAD, 64 runs (162 atoms): 2,114 to 5,623 s each on 4 vCPUs (AMD EPYC, Intel Xeon).", "r²SCAN relaxation, 128 runs (162 atoms): 72 to 1,006 s each on 16 vCPUs (AMD EPYC, Intel Xeon).", "HSE06 single point, 4 runs (162 atoms): 407 to 1,090 s each on 16 vCPUs (AMD EPYC, Intel Xeon)."]}